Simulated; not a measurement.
{"formula": "YPO4", "space_group": "I4_1/amd", "property": "point defect", "of": {"defect": "Ni on Y's site"}, "method": {"name": "HSE06 supercell at one k-point, with the atoms held where r²SCAN left them after a search in PBEsol, and corrected for its size", "program": "VASP 6.6.1, with our DFT code for the band gap and the permittivities, and pydefect 0.10.1 for the correction", "known_error": "Twelve levels of V to Ni in five semiconductors, none an oxide or halide, lay 0.2 eV too near the valence band on average and up to 0.75."}, "notes": ["Charges from +1 to −3 were calculated, in a supercell of 72 atoms whose images lie 9.8 Å apart. There, at one mean-value k-point, away from Γ, VASP relaxed 28 defect structures with PBEsol, and then, with r²SCAN, the best at each charge that the defect held. A relaxation stops, often at its first step in the second functional, once it is predicted to gain under 4 meV more in the first or 8 meV in the second, and that gain is counted. One that runs out of steps may have up to 50 meV left. The size correction (after Kumagai and Oba) uses a static permittivity of 8.2 to 9.3 by axis.", "VASP then ran HSE06 on five of the defect's structures and on the perfect cell, with the atoms held. Those are the states that were stable in r²SCAN or might become so, with any other spin that lay lowest in PBEsol but that neither of the two could hold, and the hybrid hasn't tested any other charge. The valence-band top is the perfect cell's highest level, moved by r²SCAN's step from its k-point to the true top, and the gap of 7.8 eV is HSE06's by our DFT code.", "Only the nearest neighbours are listed, so longer bonds may be left out.", "The remaining notes are on the crystal's structure and ground state.", "The gap in r²SCAN is typically 20 to 30% too narrow, by our tests."], "caution": "Some of these results are doubtful; see the notes after them.", "values": {"host_band_gap_eV": 7.82, "stable_charges": [1, 0, -1, -2, -3], "transition_levels": [{"charges": "+1/0", "above_valence_band_eV": 0.03, "below_conduction_band_eV": 7.79}, {"charges": "0/-1", "above_valence_band_eV": 0.63, "below_conduction_band_eV": 7.2}, {"charges": "-1/-2", "above_valence_band_eV": 5.52, "below_conduction_band_eV": 2.3}, {"charges": "-2/-3", "above_valence_band_eV": 7.78, "below_conduction_band_eV": 0.05}]}, "structure": {"origin_choice": 2, "cell": {"a": 6.904, "c": 6.026}, "sites": [["Y", "4a", 0, 0.75, 0.125], ["P", "4b", 0, 0.25, 0.375], ["O", "16h", 0, 0.0754, 0.2157]], "relaxed_in": "r²SCAN", "starting_structure": "a measured one from the Crystallography Open Database"}, "ground_state": {"method": "r²SCAN", "program": "our DFT code", "energy_above_hull_meV_per_atom": 0, "magnetic_order": "none"}, "notes_on_the_results": {"notes": ["As the Fermi level rises through the gap, the defect's charge goes from +1 to 0, then −1, then −2, then −3. (+1/0) lies 0.03 eV above the valence-band top and 7.79 eV below the conduction-band bottom. (0/−1) lies 0.63 eV above the valence-band top and 7.20 eV below the conduction-band bottom. (−1/−2) lies 5.52 eV above the valence-band top and 2.30 eV below the conduction-band bottom. (−2/−3) lies 7.78 eV above the valence-band top and 0.05 eV below the conduction-band bottom.", "Counting from the valence-band top, the study from r²SCAN's energies, in the same gap, has (+1/0) at 0.53 eV; (0/−1) at 1.21 eV; (−1/−2) at 5.54 eV; (−2/−3) at 7.22 eV.", "At a charge of −1, with two unpaired electrons and 91% of the atoms' spin on one Ni, it has 5 O at 2.02 to 2.22 Å, where Y had 8 O at 2.31 to 2.38 Å (of which 3 O are now 2.59 to 2.85 Å away), and lies 0.4 Å off the site. At a charge of −2, with one unpaired electron and 94% of the atoms' spin on one Ni, it has 4 O at 1.94 to 2.16 Å, where Y had 8 O at 2.31 to 2.38 Å (of which 4 O are now 3.07 to 3.16 Å away), and lies 1.0 Å off the site. At a charge of 0, with three unpaired electrons and 61% of the atoms' spin on one Ni, it has 5 O at 1.96 to 2.12 Å, where Y had 8 O at 2.31 to 2.38 Å (of which 3 O are now 2.68 to 2.83 Å away), and lies 0.5 Å off the site. At a charge of −3, it has 3 O at 1.86 to 2.55 Å, where Y had 8 O at 2.31 to 2.38 Å (of which 5 O are now 2.60 to 3.55 Å away), and lies 1.5 Å off the site. At a charge of +1, with two unpaired electrons and 52% of the atoms' spin on one Ni, it has 5 O at 1.92 to 2.10 Å, where Y had 8 O at 2.31 to 2.38 Å (of which 3 O are now 2.75 to 2.96 Å away), and lies 0.6 Å off the site.", "At a charge of 0, HSE06 leaves a force of 1.8 eV/Å, net of any in the perfect cell, on an atom, so that state might gain up to some tenths of an eV by relaxing.", "Where Ni has a partly filled d or f shell, its levels are less sure, since its structures and spins come from semilocal functionals, and a hybrid too can misplace such a shell. That near the conduction-band bottom, and at so high a charge, (−2/−3) may not lie in the gap at all, given the error of the correction for the cell's size.", "In r²SCAN another spin lay about as low at a charge of 0. The hybrid may not have been run with that spin, so such a charge may be more stable than it seems here.", "The level (+1/0) lies so near the valence-band top that the charge +1 may not be stable. In the study in r²SCAN, the last hole at a charge of +1 is bound hardly more deeply, if at all, than one that traps itself in the perfect crystal, which gains 0.53 eV with its self-interaction avoided. So it may belong or pass to the host, and that charge may not be stable. In the study in r²SCAN, the last electron at a charge of −3 is bound hardly more deeply, if at all, than one that traps itself in the perfect crystal, which gains 0.53 eV with its self-interaction avoided. So it may belong or pass to the host, and that charge may not be stable. HSE06 often makes so wide a gap too narrow, by a few tenths of an eV or, in the widest, by over 2 eV, so levels may lie further from one edge or both than is given, and one just inside the true gap may be missed.", "The remaining notes are on the crystal's structure and ground state.", "Learned potentials relaxed some other structures of this formula and put them higher, and DFT didn't calculate them, so one may still be lower."]}, "run_times": {"this_property": ["Our DFT code, r²SCAN single point (12 atoms, 4×4×4 k-mesh): 6 s on 4 vCPUs (AMD EPYC).", "Our DFT code, HSE06 single point with band energies (12 atoms, 32 k-points, bands at 3 k-points): 19 s on 16 vCPUs (AMD EPYC).", "Our DFT code, r²SCAN single point with band energies (12 atoms, 5×5×5 k-mesh, bands at 4 k-points): 7 s on 4 vCPUs (AMD EPYC).", "Our DFT code, r²SCAN DFPT Γ-point phonons, permittivity and Born charges with their ground state (12 atoms, 4×4×4 k-mesh, further k-points of its own for the field's response): 24 s on 16 vCPUs (Intel Xeon).", "pydefect, finite-size charge corrections, 32 runs: 2 to 4 s each on 4 vCPUs (AMD EPYC), summing to 78 s.", "Its runs, timed or not, include those on the perfect crystal, and the semilocal search for the defect's structures."]}}